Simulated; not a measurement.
{"material": "amorphous Ga₀.₆Ti₀.₄O₁.₇ on monolayer WSe₂", "family": "amorphous insulators on monolayer channels", "design": {"channel": "WSe2", "host": "Ga", "guest": "Ti", "share": 0.4, "nitrogen": 0}, "what": "one cell of amorphous Ga₀.₆Ti₀.₄O₁.₇", "formula": "Ga26Ti17O73", "method": "Quenched from the melt with the learned potential PET-MAD, which also gave the vibrations, and relaxed with its cell in r²SCAN (our DFT code). The gap with vibrations is from one snapshot, so its difference from the gap at rest is noisy. A gap is at Γ. It passes over one filled level for every 20 anions, and up to as many empty ones that are spread over fewer than ten atoms. The optical permittivity is from r²SCAN in VASP.", "check_against_measurements": {"summary": "This method failed its check, against 20 barriers for holes by photoemission on MoS₂ and WS₂ of one or more layers. A change of insulator was 1.31 eV off (root mean square), where 0.5 was allowed and predicting no change gives 1.28. The values were 1.0 eV off, and the worst, one each of TiO₂ and ZnO, 2.5 eV. Three changes of channel on silica were 0.95 eV off, against 0.57. Six conduction edges by internal photoemission were from 0.4 eV too low to 1.4 eV too high. These figures are from before hydrogen was tethered to the anions in the melt. The channel's gap, which the barrier for electrons subtracts, is unchecked, as are the density, the permittivity and the bonds.", "properties": {}}, "caveats": ["By our own rule, a cell is partly crystallised if its cations' strongest Bragg peak is over half a perfect crystal's. Glassy ones have 0.15 to 0.4 of it, and some lie between.", "The hybrid's gaps of these glasses can miss those of real films by about 2 eV either way. Silica's is 9.9 eV against a measured 8.9 (Afanas'ev and Stesmans, 2000)."], "quench_ps": 15.0, "partly_crystallised": false, "density_g_cm3": 4.311, "optical_permittivity_zz": 3.862, "gap_ev": {"r2scan": 3.787, "hse06": 5.023, "dielectric_dependent_pbe0": 5.872, "dielectric_dependent_pbe0_with_vibrations": 5.52}, "cations": {"Ga": {"anions_around": 4.615, "median_bond_angstrom": 1.9}, "Ti": {"anions_around": 5.353, "median_bond_angstrom": 1.933}}, "largest_force_left_ev_angstrom": 0.033, "structure_from_learned_potential": {"lattice_angstrom": [[11.351, 0.0, 0.0], [0.0, 11.351, 0.0], [0.0, 0.0, 11.351]], "sites_fractional": [["O", 0.3442, 0.6383, 0.8031], ["Ti", 0.3797, 0.7291, 0.4304], ["O", 0.1298, 0.0691, 0.5875], ["Ga", 0.7254, 0.0252, 0.9369], ["Ga", 0.936, 0.6252, 0.1954], ["O", 0.0533, 0.8596, 0.4216], ["O", 0.8695, 0.6868, 0.048], ["Ga", 0.3805, 0.2851, 0.6132], ["Ga", 0.5087, 0.0644, 0.7056], ["O", 0.2496, 0.896, 0.1385], ["O", 0.9338, 0.9219, 0.6492], ["O", 0.5474, 0.0089, 0.5637], ["O", 0.7158, 0.1312, 0.0668], ["O", 0.3717, 0.6931, 0.0699], ["Ti", 0.5064, 0.4963, 0.464], ["O", 0.2062, 0.5519, 0.1583], ["O", 0.4904, 0.2855, 0.2132], ["Ga", 0.634, 0.0438, 0.1819], ["O", 0.6337, 0.7048, 0.9645], ["O", 0.5133, 0.2299, 0.6888], ["O", 0.2735, 0.1476, 0.2031], ["Ti", 0.1031, 0.4586, 0.0675], ["O", 0.1437, 0.3102, 0.1482], ["Ga", 0.9003, 0.762, 0.6357], ["O", 0.4266, 0.8622, 0.9122], ["O", 0.978, 0.767, 0.8069], ["Ga", 0.9487, 0.9388, 0.8172], ["Ga", 0.2417, 0.5219, 0.3166], ["O", 0.7722, 0.888, 0.8457], ["Ti", 0.5111, 0.9618, 0.418], ["O", 0.6273, 0.6994, 0.1907], ["Ga", 0.8387, 0.1747, 0.3751], ["Ti", 0.0141, 0.7262, 0.953], ["O", 0.2437, 0.7091, 0.3249], ["O", 0.4536, 0.0849, 0.3287], ["Ga", 0.9169, 0.285, 0.6272], ["O", 0.389, 0.4427, 0.5912], ["O", 0.7742, 0.2646, 0.7109], ["O", 0.5765, 0.0523, 0.8587], ["O", 0.7696, 0.7913, 0.5188], ["Ti", 0.074, 0.1693, 0.2148], ["O", 0.9036, 0.2968, 0.986], ["Ti", 0.3742, 0.2455, 0.327], ["O", 0.4682, 0.6338, 0.5616], ["Ga", 0.1575, 0.3632, 0.7731], ["O", 0.2784, 0.0659, 0.9782], ["Ga", 0.998, 0.8784, 0.2676], ["Ga", 0.155, 0.2086, 0.5024], ["O", 0.362, 0.0316, 0.7646], ["O", 0.7771, 0.3402, 0.3991], ["O", 0.6939, 0.9205, 0.0688], ["O", 0.6257, 0.2969, 0.9274], ["Ti", 0.7384, 0.7732, 0.1074], ["Ga", 0.3194, 0.5835, 0.6536], ["O", 0.0666, 0.3331, 0.5469], ["O", 0.1698, 0.5004, 0.6884], ["O", 0.082, 0.1372, 0.0293], ["O", 0.5832, 0.7844, 0.7102], ["O", 0.9881, 0.9011, 0.9891], ["Ga", 0.2103, 0.0795, 0.7311], ["Ti", 0.6398, 0.31, 0.7706], ["O", 0.0587, 0.0016, 0.1844], ["O", 0.8956, 0.452, 0.6107], ["O", 0.0117, 0.6659, 0.5746], ["O", 0.0964, 0.0277, 0.8352], ["O", 0.9032, 0.1581, 0.5254], ["Ti", 0.5411, 0.3419, 0.0565], ["O", 0.6785, 0.5619, 0.5265], ["O", 0.9137, 0.2123, 0.2277], ["Ga", 0.0532, 0.4999, 0.5651], ["Ga", 0.5276, 0.6408, 0.0791], ["Ga", 0.7747, 0.8741, 0.3803], ["O", 0.505, 0.3259, 0.4324], ["O", 0.1665, 0.3441, 0.9355], ["O", 0.6155, 0.4887, 0.3338], ["O", 0.3173, 0.2022, 0.4887], ["O", 0.5363, 0.7933, 0.4417], ["O", 0.6882, 0.1617, 0.3016], ["Ga", 0.226, 0.7298, 0.1635], ["Ti", 0.2496, 0.2258, 0.0382], ["Ga", 0.7706, 0.5045, 0.3921], ["Ti", 0.1291, 0.9689, 0.0266], ["O", 0.2649, 0.7123, 0.5512], ["O", 0.6896, 0.3589, 0.1536], ["O", 0.1223, 0.5501, 0.4234], ["Ti", 0.6274, 0.3193, 0.3093], ["O", 0.0167, 0.2738, 0.7643], ["O", 0.9715, 0.476, 0.147], ["O", 0.8749, 0.6061, 0.3407], ["O", 0.0567, 0.7424, 0.1791], ["O", 0.4013, 0.5706, 0.363], ["O", 0.8697, 0.0825, 0.8722], ["O", 0.1777, 0.7955, 0.9537], ["Ga", 0.3508, 0.9977, 0.2202], ["Ga", 0.8081, 0.2598, 0.1086], ["Ga", 0.1217, 0.7158, 0.4598], ["Ti", 0.6866, 0.7559, 0.8207], ["O", 0.7921, 0.667, 0.7254], ["O", 0.3952, 0.2676, 0.0062], ["O", 0.0753, 0.5784, 0.9551], ["O", 0.2796, 0.3657, 0.3263], ["O", 0.3666, 0.8905, 0.3633], ["O", 0.0925, 0.1502, 0.3667], ["O", 0.2552, 0.2442, 0.7167], ["Ga", 0.9889, 0.0052, 0.5179], ["Ga", 0.7615, 0.5193, 0.6643], ["O", 0.6412, 0.9413, 0.3144], ["O", 0.6385, 0.4656, 0.7472], ["Ga", 0.6196, 0.7244, 0.5631], ["Ti", 0.3253, 0.7391, 0.9189], ["Ti", 0.4312, 0.0136, 0.9447], ["Ti", 0.9833, 0.1936, 0.9041], ["O", 0.843, 0.8183, 0.2408], ["O", 0.8835, 0.9986, 0.3813], ["O", 0.5057, 0.4892, 0.0447], ["O", 0.4809, 0.0182, 0.1063]]}, "structure_after_r2scan": {"lattice_angstrom": [[11.327, -0.02, -0.044], [-0.02, 11.545, 0.057], [-0.044, 0.057, 11.176]], "sites_fractional": [["O", 0.3527, 0.6337, 0.8032], ["Ti", 0.3791, 0.7298, 0.4255], ["O", 0.1287, 0.0727, 0.5905], ["Ga", 0.7265, 0.0201, 0.938], ["Ga", 0.9368, 0.6215, 0.197], ["O", 0.0571, 0.8606, 0.4199], ["O", 0.8684, 0.6876, 0.0503], ["Ga", 0.3855, 0.2875, 0.608], ["Ga", 0.5134, 0.068, 0.7044], ["O", 0.2462, 0.9024, 0.1293], ["O", 0.9346, 0.9202, 0.6493], ["O", 0.553, 0.008, 0.5647], ["O", 0.7195, 0.1272, 0.0674], ["O", 0.3831, 0.6955, 0.0777], ["Ti", 0.5053, 0.4975, 0.464], ["O", 0.2029, 0.5529, 0.1478], ["O", 0.4909, 0.2819, 0.2164], ["Ga", 0.633, 0.0444, 0.1821], ["O", 0.6341, 0.7058, 0.9683], ["O", 0.5167, 0.2302, 0.6878], ["O", 0.2701, 0.1494, 0.202], ["Ti", 0.097, 0.4564, 0.0658], ["O", 0.1376, 0.3101, 0.1463], ["Ga", 0.9045, 0.7605, 0.637], ["O", 0.4135, 0.8656, 0.9103], ["O", 0.9843, 0.7653, 0.804], ["Ga", 0.9521, 0.9347, 0.8185], ["Ga", 0.2432, 0.5249, 0.309], ["O", 0.7772, 0.8839, 0.85], ["Ti", 0.5111, 0.961, 0.4186], ["O", 0.6349, 0.6994, 0.1999], ["Ga", 0.8372, 0.1733, 0.3778], ["Ti", 0.013, 0.7154, 0.9525], ["O", 0.2459, 0.7099, 0.3156], ["O", 0.4478, 0.0845, 0.3333], ["Ga", 0.916, 0.2902, 0.6246], ["O", 0.389, 0.4439, 0.5912], ["O", 0.778, 0.2682, 0.7165], ["O", 0.5774, 0.0487, 0.8604], ["O", 0.7708, 0.7907, 0.5207], ["Ti", 0.0704, 0.1708, 0.2147], ["O", 0.8982, 0.2991, 0.9829], ["Ti", 0.367, 0.2441, 0.3231], ["O", 0.4696, 0.6324, 0.5596], ["Ga", 0.1587, 0.3632, 0.7681], ["O", 0.2783, 0.0778, 0.9727], ["Ga", 0.0019, 0.877, 0.2642], ["Ga", 0.1521, 0.2118, 0.5061], ["O", 0.3656, 0.0371, 0.7625], ["O", 0.7765, 0.3394, 0.4046], ["O", 0.6898, 0.9195, 0.0711], ["O", 0.6246, 0.2971, 0.9311], ["Ti", 0.7407, 0.776, 0.1123], ["Ga", 0.3207, 0.5823, 0.6521], ["O", 0.0666, 0.3377, 0.5444], ["O", 0.1708, 0.5013, 0.686], ["O", 0.078, 0.1414, 0.0255], ["O", 0.586, 0.7809, 0.7119], ["O", 0.9986, 0.894, 0.9881], ["Ga", 0.2126, 0.0832, 0.7346], ["Ti", 0.6411, 0.3115, 0.7719], ["O", 0.0543, 0.0059, 0.184], ["O", 0.8957, 0.4545, 0.6096], ["O", 0.012, 0.6657, 0.5702], ["O", 0.1027, 0.0181, 0.8369], ["O", 0.9035, 0.1608, 0.5298], ["Ti", 0.5402, 0.3452, 0.0601], ["O", 0.6783, 0.5632, 0.5252], ["O", 0.9105, 0.2125, 0.2288], ["Ga", 0.0529, 0.5029, 0.5607], ["Ga", 0.5355, 0.6388, 0.0879], ["Ga", 0.7764, 0.8781, 0.3836], ["O", 0.5037, 0.3262, 0.4399], ["O", 0.168, 0.3494, 0.933], ["O", 0.6131, 0.4828, 0.3325], ["O", 0.3137, 0.2061, 0.4862], ["O", 0.534, 0.7957, 0.4436], ["O", 0.6855, 0.1612, 0.3064], ["Ga", 0.2225, 0.7324, 0.1506], ["Ti", 0.2478, 0.2324, 0.0346], ["Ga", 0.7689, 0.5015, 0.3913], ["Ti", 0.1276, 0.9795, 0.0252], ["O", 0.2658, 0.7099, 0.5477], ["O", 0.6886, 0.3555, 0.1572], ["O", 0.1234, 0.5523, 0.417], ["Ti", 0.6246, 0.3152, 0.318], ["O", 0.0189, 0.2718, 0.7623], ["O", 0.9688, 0.4736, 0.1526], ["O", 0.8692, 0.6067, 0.3404], ["O", 0.0541, 0.74, 0.1817], ["O", 0.4017, 0.5726, 0.359], ["O", 0.871, 0.0776, 0.8728], ["O", 0.182, 0.7559, 0.9707], ["Ga", 0.3483, 0.9992, 0.22], ["Ga", 0.8039, 0.2591, 0.1079], ["Ga", 0.122, 0.716, 0.4542], ["Ti", 0.6914, 0.7532, 0.8231], ["O", 0.7953, 0.6643, 0.7289], ["O", 0.3922, 0.2781, 0.008], ["O", 0.0523, 0.5651, 0.9468], ["O", 0.2832, 0.3705, 0.3183], ["O", 0.3667, 0.8891, 0.3574], ["O", 0.0907, 0.1525, 0.3686], ["O", 0.2568, 0.246, 0.7137], ["Ga", 0.9886, 0.0085, 0.521], ["Ga", 0.7626, 0.5206, 0.6658], ["O", 0.6413, 0.9428, 0.3157], ["O", 0.6381, 0.4638, 0.7458], ["Ga", 0.6209, 0.7229, 0.5626], ["Ti", 0.3333, 0.7296, 0.9222], ["Ti", 0.4273, 0.0139, 0.941], ["Ti", 0.9751, 0.1958, 0.9019], ["O", 0.8447, 0.8244, 0.2429], ["O", 0.882, 0.0023, 0.387], ["O", 0.5086, 0.4916, 0.0502], ["O", 0.4784, 0.0208, 0.106]]}, "run_times": ["r²SCAN and HSE06 on the channel in our DFT code, 2 runs (3 to 12 atoms): 24 to 45 s each on 16 vCPUs (AMD EPYC, Intel Xeon).", "melt, quench and vibrations of the glass with PET-MAD, 6 runs (116 atoms): 2,229 to 3,043 s each on 4 vCPUs (AMD EPYC).", "r²SCAN relaxation of the glass in our DFT code, 6 runs (116 atoms): 221 to 448 s each on 16 vCPUs (AMD EPYC).", "levels of the glass in our DFT code, once with HSE06 and twice with dielectric-dependent PBE0, 6 runs (116 atoms): 527 to 951 s each on 16 vCPUs (AMD EPYC, Intel Xeon).", "melt and quench of the film with PET-MAD, 16 runs (147 atoms): 1,095 to 5,265 s each on 4 vCPUs (AMD EPYC, Intel Xeon).", "relaxation of the sheet on the film with PET-MAD and D3, 16 runs (183 atoms): 230 to 842 s each on 4 vCPUs (AMD EPYC, Intel Xeon).", "r²SCAN+rVV10 relaxation of the stack in our DFT code, 16 runs (183 atoms): 98 to 645 s each on 16 vCPUs (AMD EPYC, Intel Xeon)."]}